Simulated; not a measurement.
{"formula": "Pr2CoPtO6", "space_group": "P2_1/c", "property": "band gap", "method": {"name": "HSE06, without phonons or spin–orbit coupling, but for the values that name the coupling", "program": "our DFT code", "known_error": "In our tests on 44 magnetic insulators of 3d metals, HSE06 missed the measured gap, mostly an edge of absorption, by 0.7 eV on average, and was usually too wide."}, "notes": ["Whether the gap is direct is judged in the zone of the magnetic cell, which is twice as large as the crystal's primitive cell and folds its bands.", "Real 4f levels can lie within the gap, and absorb light below it.", "Excitations within a partly filled d shell can absorb light far below this gap.", "That is with the moments along c, and is only an estimate, since a magnet's band edges may be other states in the two methods.", "The remaining notes are on the crystal's structure and ground state.", "Pr is calculated as trivalent, with its 4f electrons held in the core, so their moment and levels are left out. Its PAW file is pslibrary's, regenerated with an added f projector that was set by agreement with VASP.", "Pr's filled 4f level can really lie above the anions' bands, and narrow the gap greatly. Pr₂O₃'s measured optical gap is 3.9 eV (quoted by Boust et al., arXiv:2110.00400), while in our test HSE06 gave 5.3 with Pr's 4f shell frozen.", "VASP's runs for spin–orbit coupling didn't start from the ground state's filling of the orbitals, and with a U they may have ended in others.", "The ground state's values with spin–orbit coupling are our DFT code's without it, plus the changes that VASP finds in r²SCAN+U, since our DFT code can't add it with our PAW files that hold 4f electrons in the core.", "r²SCAN+U can choose the wrong magnetic order, or give one to a crystal that really has none."], "structure": {"cell": {"a": 5.492, "b": 5.784, "c": 9.585, "beta": 124.94}, "sites": [["Pr", "4e", 0.2671, 0.0617, 0.7501], ["Co", "2a", 0, 0, 0], ["Pt", "2d", 0.5, 0, 0.5], ["O", "4e", 0.1574, 0.0275, 0.2515], ["O", "4e", 0.2492, 0.6983, 0.0478], ["O", "4e", 0.3561, 0.2073, 0.0502]], "relaxed_in": "r²SCAN+U (U = 2.3 eV on Co)", "starting_structure": "a calculated one from the Open Quantum Materials Database"}, "values": {"band_gap_eV": 3.29, "gap_type": "indirect", "least_direct_gap_eV": 3.42, "band_gap_with_spin_orbit_eV": 3.25, "sizes_of_the_largest_moments_within_atomic_spheres_μB": {"Co": 2.58}}, "ground_state": {"method": "r²SCAN+U", "program": "our DFT code", "energy_above_hull_meV_per_atom": 0, "band_gap_eV": 2.25, "band_gap_with_spin_orbit_eV": 2.21, "magnetic_order_without_4f_moments": "antiferromagnetic"}, "notes_on_the_results": {"notes": ["The gap with spin–orbit coupling is HSE06's, less the 0.04 eV that the coupling takes from the gap in VASP's r²SCAN+U on this structure."]}, "run_times": {"this_property": ["Our DFT code, HSE06 single point with band energies (40 atoms, 18 k-points, bands at 6 k-points, spin-polarised): 26 min on 32 vCPUs (AMD EPYC)."]}}